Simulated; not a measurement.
{"formula": "CaC2O4", "space_group": "Pmna", "property": "elastic stiffness", "method": {"name": "r²SCAN, from the stresses under strains of about 1% with the atoms relaxed, at 0 K", "program": "dft", "known_error": "In our tests of r²SCAN on semiconductors and insulators without moments, the bulk modulus was typically 6% from the measured one (167 crystals), and the shear modulus 4%, mostly too high (57)."}, "notes": ["The constants are the independent ones, in Voigt's notation, with x along a and y in the plane of a and b.", "The first three moduli are a polycrystal's, as Hill's means of Reuss's and Voigt's bounds, and they give the sound speeds and the Debye temperature. The hydrostatic bulk modulus is a single crystal's, in the limit of zero pressure. The minimum conductivity is Cahill's estimate of what vibrations alone would carry in the same solid fully disordered, at high temperature, and isn't the crystal's.", "An elastically stable crystal can still have unstable vibrations.", "The remaining notes are on the crystal's structure and ground state.", "The gap in r²SCAN is typically 20 to 30% too narrow, by our tests."], "caution": "Some of these results are doubtful; see the notes after them.", "structure": {"cell": {"a": 7.375, "b": 6.198, "c": 9.56}, "sites": [["Ca", "4h", 0, 0.0911, 0.1797], ["C", "4e", 0.3943, 0, 0], ["C", "4h", 0, 0.4335, 0.9307], ["O", "4h", 0, 0.2311, 0.9459], ["O", "4h", 0, 0.4667, 0.182], ["O", "8i", 0.1815, 0.0502, 0.3872]], "relaxed_in": "r²SCAN", "starting_structure": "a calculated one from the Materials Project"}, "values": {"bulk_modulus_GPa": 51.8, "shear_modulus_GPa": 12.4, "young_modulus_GPa": 34.5, "poisson_ratio": 0.39, "elastically_stable": true, "elastic_constants_GPa": {"C11": 95.5, "C12": 17.3, "C13": 23.5, "C22": 98.4, "C23": 42.4, "C33": 112, "C44": 8.1, "C55": 26.7, "C66": 0.7}, "density_g_per_cm3": 1.95, "hydrostatic_bulk_modulus_GPa": 51.2, "bulk_modulus_bounds_GPa": [51.2, 52.4], "shear_modulus_bounds_GPa": [2.9, 21.9], "universal_anisotropy_index": 33, "bulk_over_shear_modulus": 4.17, "young_moduli_along_x_y_z_GPa": [89.7, 81.5, 90.5], "linear_compressibilities_along_x_y_z_per_TPa": [8.1, 6.71, 4.71], "longitudinal_sound_speed_km_per_s": 5.93, "transverse_sound_speed_km_per_s": 2.53, "mean_sound_speed_km_per_s": 2.85, "debye_temperature_K": 340, "minimum_lattice_thermal_conductivity_W_per_m_K": 0.98}, "ground_state": {"method": "r²SCAN", "program": "dft", "energy_above_hull_meV_per_atom": 70, "magnetic_order": "none"}, "notes_on_the_results": {"notes": ["The crystal is so anisotropic that its polycrystal's shear modulus, and what follows from that, is only a rough guide.", "Its softest strain costs so little that a small error could make it unstable, so the shear modulus, and all that follows from that, is rough.", "The remaining notes are on the crystal's structure and ground state.", "The crystal's relaxation began in space group P2/m with 28 atoms in the primitive cell, and ended within 0.03 Å of the higher symmetry of space group Pmna.", "Learned potentials relaxed some other structures of this formula and put them higher, and DFT didn't calculate them, so one may still be lower."]}, "run_times": {"this_property": ["r²SCAN relaxation in a fixed cell for the elastic constants, 9 runs (28 atoms, 54 k-points): from 9 s (1 step) to 27 s (6 steps) on 16 vCPUs (AMD EPYC), summing to 2.9 min."]}}